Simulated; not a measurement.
{"formula": "AgO", "space_group": "P2_1/c", "property": "dielectric response", "method": {"name": "r²SCAN perturbation theory, at 0 K", "program": "dft", "known_error": "In our tests against measurements, in r²SCAN, electronic permittivities over 5, in transition metals' compounds, were typically 16% too high (12 crystals), and static ones from 20 to 40 were 16% off (20, mostly measured at room temperature)."}, "notes": ["The indices and the reflectance, at normal incidence, hold well below the gap and above the vibrations, and the polarisability is by Clausius and Mossotti's relation. A single permittivity is a mean over directions, and the single index and the reflectance follow from the mean electronic permittivity. The principal indices are listed lowest first, and the birefringence is their spread.", "Tensors have x along a and y in the plane of a and b, and a Born tensor is that of the atom at its site's listed position, with a row for each direction of the field. An element's sites are numbered in the structure's order.", "The listed frequencies are harmonic, at Γ and transverse, with each degenerate set given once. Stability away from Γ wasn't calculated."], "caution": "Some of these results are doubtful; see the notes after them.", "values": {"static_permittivity": 23.7, "electronic_permittivity": 19.6, "ionic_permittivity": 4.07, "refractive_index": 4.43, "principal_refractive_indices": [3.51, 3.747, 5.699], "birefringence": 2.189, "reflectance_below_the_gap": 0.399, "electronic_polarisability_Å3_per_formula_unit": 5.56, "static_permittivity_tensor": [[27.3, 0, -12.2], [0, 14.5, 0], [-12.2, 0, 29.2]], "electronic_permittivity_tensor": [[23.1, 0, -9.2], [0, 12.3, 0], [-9.2, 0, 23.4]], "born_charges_e": [{"site": "Ag1", "mean": 2.35, "tensor": [[1.08, -0.14, -1.28], [1.23, 2.21, 0.03], [-0.4, 1.3, 3.75]]}, {"site": "Ag2", "mean": 1.12, "tensor": [[1.5, -0.05, -0.09], [-0.46, 0.75, 0.08], [0.25, -0.57, 1.12]]}, {"site": "O", "mean": -1.74, "tensor": [[-1.29, -0.27, 0.68], [-0.18, -1.48, 0.96], [0.07, 1.33, -2.43]]}], "infrared_active_frequencies_cm-1": [55, 63, 77, 80, 132, 147, 158, 196, 251, 374, 386, 510, 529, 539, 543], "permittivity_that_each_adds": [1.11, 0.02, 0.49, 0.03, 0.03, 0.01, 0.08, 0.2, 0.03, 0.01, 0.17, 0.0, 1.14, 0.38, 0.35], "other_optical_frequencies_cm-1": [217, 295, 387, 425, 460, 480], "highest_polar_longitudinal_frequency_cm-1": 570}, "structure": {"cell": {"a": 5.797, "b": 3.529, "c": 5.535, "beta": 107.12}, "sites": [["Ag", "2a", 0, 0, 0], ["Ag", "2d", 0.5, 0, 0.5], ["O", "4e", 0.2068, 0.1685, 0.7803]], "relaxed_in": "r²SCAN", "starting_structure": "a measured one from the Crystallography Open Database"}, "ground_state": {"method": "r²SCAN", "program": "dft", "energy_above_hull_meV_per_atom": 0, "magnetic_order": "none"}, "notes_on_the_results": {"notes": ["The least direct gap is only 0.45 eV in r²SCAN, whose gaps are usually too narrow, so the electronic permittivity and the figures that follow from it may be too large. In our tests r²SCAN's ε∞ was 7% above measurement in GaAs, but 29% in Cu₂O, whose band edge has d states.", "Of the 4.07 that the ions add to the mean permittivity, 1.14 comes from the vibration at 529 cm⁻¹ (kinetic energy 81% O and 19% Ag), 1.11 from that at 55 cm⁻¹ (97% Ag) and 0.49 from that at 77 cm⁻¹ (93% Ag). The polar vibrations' mean frequency, weighted by what each adds and taken over inverse squares, is 92 cm⁻¹.", "The lowest optical vibration's kinetic energy is 97% Ag, and the highest one's 81% O and 19% Ag.", "With so narrow a gap the electronic permittivity can be far off.", "The structure's symmetry forbids piezoelectricity.", "The remaining notes are on the crystal's structure and ground state.", "In r²SCAN, a gap as narrow as this crystal's is often half the real one, or less."]}, "run_times": {"this_property": ["r²SCAN DFPT Γ-point phonons, permittivity and Born charges with their ground state (8 atoms, 336 k-points, 1,792-point k-mesh for the field's response in a reduced basis): 16 min on 16 vCPUs (AMD EPYC)."]}}